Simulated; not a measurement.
{"formula": "Li2Co(SO4)2", "space_group": "P2_1/c", "property": "refractive index and optical absorption", "method": {"name": "r²SCAN+U by independent particles, moved to HSE06's gap, without excitons, local fields, phonons or spin–orbit coupling", "program": "dft", "known_error": "We have no test on magnets, and in our tests on 54 other crystals with direct gaps over 1.2 eV, it missed the refractive index measured below the gap by 3% on average."}, "notes": ["In a magnet one shift for all transitions is crude, and those within an ion's own shell, which colour many such crystals, are missing.", "The onsets share the error of HSE06's gap. In our tests on 44 magnetic insulators of 3d metals, HSE06 missed the measured gap, mostly an edge of absorption, by 0.7 eV on average, and was usually too wide.", "Coordinates of k are in the reciprocal axes of the conventional cell.", "The remaining notes are on the crystal's structure and ground state.", "In our tests on oxides, the gap in r²SCAN with a U missed measured ones by 0.5 eV on average, and was about as often too wide as too narrow.", "r²SCAN+U can choose the wrong magnetic order, or give one to a crystal that really has none."], "structure": {"cell": {"a": 4.969, "b": 8.075, "c": 8.767, "beta": 121.43}, "sites": [["Li", "4e", 0.0057, 0.1342, 0.6008], ["Co", "2a", 0, 0, 0], ["S", "4e", 0.3377, 0.6966, 0.3022], ["O", "4e", 0.184, 0.5809, 0.1523], ["O", "4e", 0.2035, 0.6339, 0.7463], ["O", "4e", 0.2866, 0.6486, 0.4484], ["O", "4e", 0.318, 0.1997, 0.1267]], "relaxed_in": "r²SCAN+U (U = 2.3 eV on Co)", "starting_structure": "a calculated one from the Materials Project"}, "values": {"refractive_index_at_long_wavelengths": 1.6, "electronic_permittivity": 2.56, "refractive_index_at_589_nm": 1.61, "birefringence_at_long_wavelengths": 0.008, "birefringence_at_589_nm": 0.009, "abbe_number": 69, "onset_of_direct_absorption_at_1_per_μm_eV": 5.42, "onset_above_band_gap_eV": 0.43, "onset_of_direct_absorption_at_10_per_μm_eV": 6.75, "direct_absorption_at_589_nm_per_μm": 0, "efficiency_of_an_ideal_solar_cell_0.5_μm_thick_by_direct_absorption_percent": 0.0}, "ground_state": {"method": "r²SCAN+U", "program": "dft", "energy_above_hull_meV_per_atom": 0, "magnetic_order": "antiferromagnetic"}, "notes_on_the_results": {"notes": ["Every transition is moved up by 1.20 eV, which makes the least direct gap 5.00 eV, as in HSE06. That is also its band gap, to within 0.02 eV.", "The transition across r²SCAN+U's least direct gap, at the zone-boundary point k = (0.5, 0.5, −0.5), is forbidden or nearly so: its Kane energy 2|p|²/m is under 0.01 eV. No transition at that point up to 3.0 eV higher has a mean Kane energy of 1 eV.", "Direct absorption that is under 1 per μm, but can still matter in a thick piece, begins at the least direct gap of 5.00 eV.", "The polarisations' onsets lie close together: their spread, from where one reaches 1 per μm to where all do, is 0.04 eV.", "Up to 12 eV, the mean ε₂, smoothed, has a peak of 0.77 at 7.0 eV."]}, "run_times": {"this_property": ["HSE06 single point with band energies (26 atoms, 20 k-points, bands at 7 k-points, spin-polarised): 95 s on 16 vCPUs (AMD EPYC).", "r²SCAN+U single point with independent-particle optics, 2 runs (26 atoms, 144 k-points, spin-polarised): 2.2 min (1 k-point for the optics, 52 empty bands) and 27 min (79 empty bands) on 16 vCPUs (AMD EPYC).", "Together these used 8.1 vCPU-hours."]}}